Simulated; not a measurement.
{"formula": "MnAu14Sb", "space_group": "Amm2", "property": "Mössbauer parameters", "of": {"nucleus": "121Sb"}, "method": {"name": "r²SCAN", "program": "dft", "known_error": "In our tests its isomer shifts missed 16 measured ones by 0.5 mm/s on average, and its quadrupole couplings missed 83 measured ones of various elements, three of them Sb's, by 10% in the median."}, "notes": ["The parameters are for atoms at rest. Velocities are for the γ ray of 37.13 keV. The coupling is eQVzz, for the ground level's tabulated quadrupole moment Q of −543 mb (Stone, IAEA, INDC(NDS)-0833, 2021).", "The hyperfine field rests on the calculated magnetic order, leaves out its orbital and dipolar parts, and isn't given as a value. At Sb in Pd₂MnSb it was 15% too large (Phys. Rev. C 13, OSTI 7362589).", "The isomer shift is against InSb, from the density at the nucleus by a straight line that is fitted to the measured shifts of 16 sites. In our tests that line put InSb itself at +0.47 mm/s, and not at zero. How well it ranks similar crystals hasn't been tested.", "Spin–orbit coupling is left out, which can move the gradients at and beside Au and Sb. In our tests it moved some heavy elements' by next to nothing, and Bi's in Bi₂Se₃ by over half.", "The gradients are those of the magnetic state, whose order, uneven filling of the orbitals or slight distortion can give a site a gradient or an asymmetry that the structure's symmetry forbids.", "The remaining notes are on the crystal's structure and ground state.", "r²SCAN can give a metal moments that are too large, or that the real one lacks, and can choose the wrong order."], "caution": "Some of these results are doubtful; see the notes after them.", "values": {"sites": {"Sb": {"isomer_shift_mm_per_s": -2.22, "quadrupole_coupling_mm_per_s": 7.66, "Vzz_1e21_V_per_m2": -17.5, "asymmetry": 0.05, "Vzz_axis": "along b (towards a neighbouring Mn)", "contact_hyperfine_field_T": null}}}, "structure": {"cell": {"a": 9.594, "b": 5.863, "c": 10.159}, "sites": [["Mn", "2a", 0, 0, 0], ["Au", "2b", 0.5, 0, 0.1636], ["Au", "2b", 0.5, 0, 0.6658], ["Au", "4c", 0.2444, 0, 0.8339], ["Au", "4c", 0.2568, 0, 0.3301], ["Au", "4d", 0, 0.2481, 0.2511], ["Au", "4e", 0.5, 0.2477, 0.9149], ["Au", "8f", 0.25, 0.2454, 0.0816], ["Sb", "2a", 0, 0, 0.5012]], "relaxed_in": "r²SCAN", "starting_structure": "a calculated one from the Alexandria database"}, "ground_state": {"method": "r²SCAN", "program": "dft", "energy_above_hull_meV_per_atom": 58, "magnetic_order": "antiferromagnetic"}, "notes_on_the_results": {"notes": ["At Sb, a coarser mesh of k-points changes the quadrupole coupling by 0.39 mm/s.", "At Sb the calculation gives a contact hyperfine field of size 35.1 T.", "By Löwdin's projections, Sb's valence shell holds 1.84 s and 3.63 p electrons, of which the p orbital along the axis of Vzz holds 1.31 electrons, and the two across it 1.16 each on average. These counts move charge from anions to cations, so they compare only between sites with like neighbours, and to about 0.03 electron. In our tests an imbalance of under 0.2 electron followed the gradient poorly. In a few test crystals an s electron was worth about −19 mm/s of shift, and a p electron +1."]}, "run_times": {"this_property": ["r²SCAN single point with electric field gradients, 2 runs (32 atoms, spin-polarised): 6.1 min (90 k-points) and 9.7 min (200 k-points) on 16 vCPUs (Intel Xeon).", "r²SCAN single point (32 atoms, 240 k-points, spin-polarised): 24 min on 16 vCPUs (Intel Xeon).", "Together these used 11 vCPU-hours."]}}